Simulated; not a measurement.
{"formula": "La2Ag2O2TeSe", "space_group": "P4mm", "property": "refractive index and optical absorption", "method": {"name": "r²SCAN by independent particles, moved to HSE06's gap, without excitons, local fields, phonons or spin–orbit coupling", "program": "dft", "known_error": "In our tests on 54 crystals with direct gaps over 1.2 eV, it missed the refractive index measured below the gap by 3% on average, while Abbe numbers were about a quarter too high, and absorption near the edge was often only half the measured."}, "notes": ["If p, d or f levels of Te form a band edge, spin–orbit coupling mixes them, which can shrink the spread between polarisations. r²SCAN misplaces the f levels of La, so the transitions from or to them are unreliable.", "The onsets share the error of HSE06's gap. In our tests on 80 compounds of Cu or Ag, HSE06 missed the measured gap by 0.35 eV on average, and was usually too narrow.", "The remaining notes are on the crystal's structure and ground state.", "r²SCAN puts Cu's and Ag's filled d levels too high, so such a compound's gap is typically 0.6 to 1.1 eV too narrow, and can close.", "With spin–orbit coupling a gap in r²SCAN is usually too narrow, so it needn't be nearer the real one than the gap without."], "caution": "Some of these results are doubtful; see the notes after them.", "structure": {"cell": {"a": 4.183, "c": 9.701}, "sites": [["Ag", "2c", 0.5, 0, 0], ["La", "1a", 0, 0, 0.3555], ["La", "1b", 0.5, 0.5, 0.5995], ["O", "2c", 0.5, 0, 0.4788], ["Te", "1a", 0, 0, 0.7943], ["Se", "1b", 0.5, 0.5, 0.1888]], "relaxed_in": "r²SCAN", "starting_structure": "a calculated one from the Open Quantum Materials Database"}, "values": {"refractive_index_at_long_wavelengths": 2.65, "electronic_permittivity": 7.01, "refractive_index_at_589_nm": 2.93, "refractive_index_at_589_nm_by_polarisation": {"across c": 2.94, "along c": 2.92}, "birefringence_at_long_wavelengths": 0.044, "birefringence_at_589_nm": 0.023, "abbe_number": null, "onset_of_direct_absorption_at_1_per_μm_eV": 2.14, "onset_above_band_gap_eV": 0.09, "onset_of_direct_absorption_at_10_per_μm_eV": 2.94, "direct_absorption_at_589_nm_per_μm": 0.83, "efficiency_of_an_ideal_solar_cell_0.5_μm_thick_by_direct_absorption_percent": 18.4}, "ground_state": {"method": "r²SCAN", "program": "dft", "energy_above_hull_meV_per_atom": 3, "magnetic_order": "none"}, "notes_on_the_results": {"notes": ["Every transition is moved up by 0.41 eV, which makes the least direct gap 2.05 eV, as in HSE06. That is also its band gap.", "The transition across r²SCAN's least direct gap, at Γ, is allowed: its Kane energy 2|p|²/m is 2.13 eV, as a mean over polarisations (3.2 across c and 0.00 along c). That is summed over the 2 transitions within about 0.03 eV of the lowest.", "Some polarisation reaches 1 per μm at 2.09 eV, and at 2.83 eV all of them do, a spread of 0.75 eV. By axis, it is first reached at 2.09 eV across c and 2.83 eV along c.", "Up to 9 eV, the mean ε₂, smoothed, has peaks of 12 at 4.1 eV, 7.2 at 5.7 eV and 7.7 at 6.5 eV.", "Light of 589 nm lies above the direct gap, so the index there is the real part of a complex one, which we haven't tested and which can change fast with the wavelength. The mean index rises by 0.2029 from 656 to 486 nm, for an Abbe number of 9.5, which doesn't count, since the crystal absorbs at or near those wavelengths.", "Sunlight (AM1.5G) offers 13.6 mA/cm² above the band gap of 2.05 eV, of which a film 500 nm thick on a mirror, with no reflection at its front, absorbs 11.5. With only the radiative loss of a perfect absorber with that gap, a film's efficiency would be 18.4%.", "Spin–orbit coupling, which is left out, narrows the least direct gap by 0.22 eV, and may move the onsets by as much. The absorption at 589 nm could then be much stronger."]}, "run_times": {"this_property": ["HSE06 single point with band energies (8 atoms, 64 k-points, bands at 1 k-point): 28 s on 16 vCPUs (AMD EPYC).", "r²SCAN single point with independent-particle optics, 2 runs (8 atoms, 100 k-points): 13 s (1 k-point for the optics, 38 empty bands) and 2.3 min (57 empty bands) on 4 vCPUs (AMD EPYC).", "Together these used 17 vCPU-minutes."]}}